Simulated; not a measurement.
{"formula": "Ba2Mg4AuGe3", "space_group": "P-4m2", "property": "Mössbauer parameters", "of": {"nucleus": "197Au"}, "method": {"name": "r²SCAN", "program": "dft", "known_error": "Those of linear gold(I) were 11 to 38% too small, and those of square-planar gold(III) up to 1.9 mm/s off, most of all where the measured one is near zero."}, "notes": ["Spin–orbit coupling is left out, which can move the gradients at and beside Au. In our tests it moved some heavy elements' by next to nothing, and Bi's in Bi₂Se₃ by over half.", "The line was fitted to shifts from −1.47 to +2.45 mm/s, so one outside that range may be further off."], "structure": {"cell": {"a": 4.78, "c": 10.917}, "sites": [["Ba", "2g", 0, 0.5, 0.2564], ["Mg", "1a", 0, 0, 0], ["Mg", "1b", 0.5, 0.5, 0], ["Mg", "2g", 0, 0.5, 0.6188], ["Au", "1c", 0.5, 0.5, 0.5], ["Ge", "1d", 0, 0, 0.5], ["Ge", "2g", 0, 0.5, 0.8651]], "relaxed_in": "r²SCAN", "starting_structure": "a calculated one from the Alexandria database"}, "values": {"sites": {"Au": {"isomer_shift_mm_per_s": null, "quadrupole_splitting_mm_per_s": 3.65, "Vzz_1e21_V_per_m2": 34.4, "asymmetry": 0, "Vzz_axis": "along c"}}}, "ground_state": {"method": "r²SCAN", "program": "dft", "energy_above_hull_meV_per_atom": 38, "magnetic_order": "none"}, "notes_on_the_results": {"notes": ["The parameters are for atoms at rest. Velocities are for the γ ray of 77.3 keV. The splitting has the sign of eQVzz, for the ground level's tabulated quadrupole moment Q of +547 mb (Stone, IAEA, INDC(NDS)-0833, 2021).", "At Au the isomer shift comes out as +6.14 mm/s.", "By Löwdin's projections in the DFT code, Au's d orbitals hold 9.79 electrons, and dxy + dx²−y² − (dxz + dyz)/2 − dz² is 0.00, with z along the axis of Vzz. These counts move charge from anions to cations, so they compare only between sites with like neighbours, and to about 0.03 electron. A positive imbalance makes Vzz more positive, but uneven p orbitals, which aren't counted, often outweigh it.", "The isomer shift is against a source in Pt, from the density at the nucleus by a straight line that is fitted to the measured shifts of 12 sites. It misses those by nearly a fifth of their range, so the shift isn't given as a value."]}, "run_times": {"this_property": ["r²SCAN single point with electric field gradients (10 atoms, 1,620 k-points): 3.4 min on 4 vCPUs (Intel Xeon).", "r²SCAN single point with electric field gradients on a coarser k-mesh as a check (10 atoms, 768 k-points): 28 s on 4 vCPUs (Intel Xeon).", "r²SCAN single point (10 atoms, 384 k-points): 38 s on 4 vCPUs (AMD EPYC).", "Together these used 18 vCPU-minutes."]}}